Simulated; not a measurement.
{"formula": "NaBa3Eu3Si6O20", "space_group": "Ama2", "property": "a calculation that gave no result", "of": {"calculation": "magnetocrystalline anisotropy", "settings": {"functional": "r2SCAN", "self-consistent": true}}, "method": {"name": "magnetocrystalline anisotropy, for the crystal as relaxed in r²SCAN", "program": "dft"}, "notes": ["The remaining notes are on the crystal's structure and ground state.", "r²SCAN puts Eu's filled 4f levels too high, which narrows the gap of a compound of divalent Eu or closes it, and its volume can be 5% too small. It also binds trivalent Eu too weakly, by about 0.6 eV for each Eu atom beyond its usual error, in our test against measurement.", "Beside the open 4f shell of trivalent Ce, Eu or Yb, the gap in r²SCAN usually opens at the 4f levels, and was 4 to 8 times too narrow in our tests on five oxides.", "r²SCAN can choose the wrong magnetic order, or give one to a crystal that really has none."], "caution": "The crystal's structure or ground state is in some doubt; see the notes after the results.", "structure": {"cell": {"a": 14.785, "b": 23.981, "c": 5.559}, "sites": [["Na", "4b", 0.25, 0.1121, -0.0034], ["Ba", "4b", 0.25, 0.4186, 0.073], ["Ba", "8c", 0.1133, 0.2564, 0.0696], ["Eu", "4a", 0, 0, 0.6482], ["Eu", "8c", 0.0321, 0.3894, 0.6422], ["Si", "4b", 0.25, 0.1891, 0.5465], ["Si", "4b", 0.25, 0.3194, 0.6042], ["Si", "8c", 0.057, 0.151, 0.6033], ["Si", "8c", 0.1401, 0.5007, 0.5855], ["O", "4b", 0.25, 0.0147, 0.0831], ["O", "4b", 0.25, 0.19, 0.2617], ["O", "4b", 0.25, 0.251, 0.6766], ["O", "4b", 0.25, 0.3235, 0.3161], ["O", "8c", 0.0018, 0.1728, 0.8363], ["O", "8c", 0.0318, 0.1891, 0.3714], ["O", "8c", 0.0327, 0.0887, 0.5161], ["O", "8c", 0.0863, 0.0557, 0], ["O", "8c", 0.1106, 0.4741, 0.8412], ["O", "8c", 0.1164, 0.4528, 0.3842], ["O", "8c", 0.1625, 0.3445, 0.745], ["O", "8c", 0.1651, 0.157, 0.6752]], "relaxed_in": "r²SCAN", "starting_structure": "a measured one from the Crystallography Open Database"}, "ground_state": {"method": "r²SCAN", "program": "dft", "energy_above_hull_meV_per_atom": 0, "magnetic_order": "ferromagnetic", "kind_of_order_is_decided_in_this_method": false}, "notes_on_the_results": {"notes": ["The anisotropy is not settled, since the spins' response to spin–orbit coupling comes out unstable. An unstable response may be the method's fault, or the calculated collinear order may be no minimum.", "The remaining notes are on the crystal's structure and ground state.", "Its Eu has a moment of about 6 μB, which marks it as trivalent, or nearly so. The real trivalent ion has no moment in its ground state, since its orbital moment, which is left out here, cancels its spin. r²SCAN also puts its one empty majority-spin 4f level at or just above the Fermi level, which closes any real gap or makes it far too narrow.", "The magnetic order is undecided, since the lowest states are too close to rank with confidence."]}, "run_times": {"this_calculation": ["r²SCAN single point with force-theorem magnetic anisotropy, stopped by an error, 3 runs (66 atoms, 20 k-points, spin-polarised): 14 to 20 min each on 16 vCPUs (AMD EPYC), summing to 49 min."]}}